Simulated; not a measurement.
{"series": "on α-cristobalite SiO₂(101) with 4.9 single silanols per nm²: first Si(OEt)₄ binds at O–H and loses OEt as EtOH; and in this step HY replaces the grafted group's OEt with Y, releasing EtOH", "what_changes": "the molecule HY", "about": "These values are gathered from the members' own records, and the series may have further members that aren't given here. A pair of members is compared in the methods that have both. The methods disagree on it if two put it in opposite orders, each by more than any stated margin, and it's otherwise too close to tell if one is within that margin. Signs are counted likewise. A percentage is null where the mean size is within the margin. Agreement between methods doesn't show that they're right.", "quantities": [{"quantity": "the barrier from the lowest earlier minimum on the surface to the saddle, in eV", "methods_and_checks": ["Plane-wave PAW DFT on slabs in VASP 6.6.1, with no zero-point terms. A learned potential proposed the structures, r²SCAN+rVV10 converged them, and any other method is a single point on those. This sort of step missed our check against measurements. Against 4 measured apparent activation energies, of silanes with silica's OH and of water with Al–CH₃, with zero-point terms added, r²SCAN+rVV10 was off by 0.27 eV on average (31% of their mean size), and too low in 2. On the same structures the error was 0.26 eV (30%) in HSE06-D3(BJ), 0.28 eV (33%) in rev-vdW-DF2, 0.48 eV (56%) in RPBE. Of 5 differences over 0.3 eV between those cases, r²SCAN+rVV10 had the right sign in 3, and was off by 0.45 eV (55%) on average. One reference was measured in supercritical CO₂, and one is our slope through two measured rates. No barrier of a metal precursor, or on a nitride, was checked. As a rough test of energies, one molecule's ligand exchanges in r²SCAN+rVV10 released this share of a whole cycle's measured heat, which includes the film's condensation: 72% for Al₂O₃. These checks, and any counts of repeated searches, are from calculations in our DFT code, another code. On our DFT code's structures for 81 cases, VASP's barriers and energies differed from that code's by a mean 0.016 eV in r²SCAN+rVV10 (1.4% of their mean size), by 0.009 eV or less in HSE06-D3(BJ) and RPBE (under 1%), and by 0.031 eV in rev-vdW-DF2 (3%). In the 38 quickest of 64 cases that were repeated whole, r²SCAN+rVV10's values differed by a median 0.013 eV (1%). But three of those searches ended with another path or site, and had values up to fourfold, or 1.5 eV, apart. RPBE has no dispersion term, so can put a state that dispersion binds, as it does a large adsorbed molecule, far too high. The methods' agreement is therefore also counted without it. A value “on a cluster” is a hybrid's on the slab, corrected to the named method on a cluster that is cut from it, and so isn't independent of that hybrid's."], "members": [{"member": "H₂", "r²SCAN+rVV10": 2.05, "CCSD(T) on a cluster": 2.33, "HSE06-D3(BJ)": 2.07, "rev-vdW-DF2": 2.0, "RPBE": 2.22, "ωB97M-V on a cluster": 2.22}, {"member": "H₂O₂", "note": "Its own record lists a doubt.", "r²SCAN+rVV10": 1.14, "CCSD(T) on a cluster": 1.3, "HSE06-D3(BJ)": 1.22, "rev-vdW-DF2": 1.08, "RPBE": 1.42, "ωB97M-V on a cluster": 1.26}, {"member": "N₂H₄", "note": "Its own record lists a doubt.", "r²SCAN+rVV10": 1.33, "CCSD(T) on a cluster": 1.54, "HSE06-D3(BJ)": 1.44, "rev-vdW-DF2": 1.25, "RPBE": 1.44, "ωB97M-V on a cluster": 1.51}], "agreement": {"margin": 0.03, "all methods but CCSD(T) on a cluster and RPBE and ωB97M-V on a cluster": {"on_each_member's_sign": {"agree": 3, "disagree": 0}, "on_each_pair's_order": {"agree": 3, "disagree": 0}}, "all methods": {"on_each_member's_sign": {"agree": 3, "disagree": 0}, "on_each_pair's_order": {"agree": 2, "disagree": 0, "too_close_to_tell": 1}}, "HSE06-D3(BJ) against r²SCAN+rVV10": {"on_each_member's_sign": {"agree": 3, "disagree": 0}, "on_each_pair's_order": {"agree": 3, "disagree": 0}, "mean_difference": 0.07, "mean_absolute_difference_as_percent_of_the_mean_size": 4.6, "mean_absolute_difference_in_changes_between_members_as_percent_of_their_mean_size": 9.9}, "rev-vdW-DF2 against r²SCAN+rVV10": {"on_each_member's_sign": {"agree": 3, "disagree": 0}, "on_each_pair's_order": {"agree": 3, "disagree": 0}, "mean_difference": -0.0633, "mean_absolute_difference_as_percent_of_the_mean_size": 4.2, "mean_absolute_difference_in_changes_between_members_as_percent_of_their_mean_size": 3.3}, "CCSD(T) on a cluster against r²SCAN+rVV10": {"on_each_member's_sign": {"agree": 3, "disagree": 0}, "on_each_pair's_order": {"agree": 3, "disagree": 0}, "mean_difference": 0.217, "mean_absolute_difference_as_percent_of_the_mean_size": 14.4, "mean_absolute_difference_in_changes_between_members_as_percent_of_their_mean_size": 13.2}, "RPBE against r²SCAN+rVV10": {"on_each_member's_sign": {"agree": 3, "disagree": 0}, "on_each_pair's_order": {"agree": 2, "disagree": 0, "too_close_to_tell": 1}, "mean_difference": 0.187, "mean_absolute_difference_as_percent_of_the_mean_size": 12.4, "mean_absolute_difference_in_changes_between_members_as_percent_of_their_mean_size": 18.7}, "ωB97M-V on a cluster against r²SCAN+rVV10": {"on_each_member's_sign": {"agree": 3, "disagree": 0}, "on_each_pair's_order": {"agree": 3, "disagree": 0}, "mean_difference": 0.157, "mean_absolute_difference_as_percent_of_the_mean_size": 10.4, "mean_absolute_difference_in_changes_between_members_as_percent_of_their_mean_size": 6.6}}}, {"quantity": "the largest rise on the whole way from the reactants to the products, any desorption included, in eV", "methods_and_checks": ["Plane-wave PAW DFT on slabs in VASP 6.6.1, with no zero-point terms. A learned potential proposed the structures, r²SCAN+rVV10 converged them, and any other method is a single point on those. This sort of step missed our check against measurements. Against 4 measured apparent activation energies, of silanes with silica's OH and of water with Al–CH₃, with zero-point terms added, r²SCAN+rVV10 was off by 0.27 eV on average (31% of their mean size), and too low in 2. On the same structures the error was 0.26 eV (30%) in HSE06-D3(BJ), 0.28 eV (33%) in rev-vdW-DF2, 0.48 eV (56%) in RPBE. Of 5 differences over 0.3 eV between those cases, r²SCAN+rVV10 had the right sign in 3, and was off by 0.45 eV (55%) on average. One reference was measured in supercritical CO₂, and one is our slope through two measured rates. No barrier of a metal precursor, or on a nitride, was checked. As a rough test of energies, one molecule's ligand exchanges in r²SCAN+rVV10 released this share of a whole cycle's measured heat, which includes the film's condensation: 72% for Al₂O₃. These checks, and any counts of repeated searches, are from calculations in our DFT code, another code. On our DFT code's structures for 81 cases, VASP's barriers and energies differed from that code's by a mean 0.016 eV in r²SCAN+rVV10 (1.4% of their mean size), by 0.009 eV or less in HSE06-D3(BJ) and RPBE (under 1%), and by 0.031 eV in rev-vdW-DF2 (3%). In the 38 quickest of 64 cases that were repeated whole, r²SCAN+rVV10's values differed by a median 0.013 eV (1%). But three of those searches ended with another path or site, and had values up to fourfold, or 1.5 eV, apart. RPBE has no dispersion term, so can put a state that dispersion binds, as it does a large adsorbed molecule, far too high. The methods' agreement is therefore also counted without it. A value “on a cluster” is a hybrid's on the slab, corrected to the named method on a cluster that is cut from it, and so isn't independent of that hybrid's."], "members": [{"member": "H₂", "r²SCAN+rVV10": 2.05, "CCSD(T) on a cluster": 2.33, "HSE06-D3(BJ)": 2.07, "rev-vdW-DF2": 2.0, "RPBE": 2.25, "ωB97M-V on a cluster": 2.22}, {"member": "H₂O₂", "note": "Its own record lists a doubt.", "r²SCAN+rVV10": 1.17, "CCSD(T) on a cluster": 1.3, "HSE06-D3(BJ)": 1.22, "rev-vdW-DF2": 1.11, "RPBE": 1.42, "ωB97M-V on a cluster": 1.26}, {"member": "N₂H₄", "note": "Its own record lists a doubt.", "r²SCAN+rVV10": 1.49, "CCSD(T) on a cluster": 1.54, "HSE06-D3(BJ)": 1.44, "rev-vdW-DF2": 1.38, "RPBE": 1.44, "ωB97M-V on a cluster": 1.51}], "agreement": {"margin": 0.03, "all methods but CCSD(T) on a cluster and RPBE and ωB97M-V on a cluster": {"on_each_member's_sign": {"agree": 3, "disagree": 0}, "on_each_pair's_order": {"agree": 3, "disagree": 0}}, "all methods": {"on_each_member's_sign": {"agree": 3, "disagree": 0}, "on_each_pair's_order": {"agree": 2, "disagree": 0, "too_close_to_tell": 1}}, "HSE06-D3(BJ) against r²SCAN+rVV10": {"on_each_member's_sign": {"agree": 3, "disagree": 0}, "on_each_pair's_order": {"agree": 3, "disagree": 0}, "mean_difference": 0.00667, "mean_absolute_difference_as_percent_of_the_mean_size": 2.5, "mean_absolute_difference_in_changes_between_members_as_percent_of_their_mean_size": 11.4}, "rev-vdW-DF2 against r²SCAN+rVV10": {"on_each_member's_sign": {"agree": 3, "disagree": 0}, "on_each_pair's_order": {"agree": 3, "disagree": 0}, "mean_difference": -0.0733, "mean_absolute_difference_as_percent_of_the_mean_size": 4.7, "mean_absolute_difference_in_changes_between_members_as_percent_of_their_mean_size": 6.8}, "CCSD(T) on a cluster against r²SCAN+rVV10": {"on_each_member's_sign": {"agree": 3, "disagree": 0}, "on_each_pair's_order": {"agree": 3, "disagree": 0}, "mean_difference": 0.153, "mean_absolute_difference_as_percent_of_the_mean_size": 9.8, "mean_absolute_difference_in_changes_between_members_as_percent_of_their_mean_size": 26.1}, "RPBE against r²SCAN+rVV10": {"on_each_member's_sign": {"agree": 3, "disagree": 0}, "on_each_pair's_order": {"agree": 2, "disagree": 0, "too_close_to_tell": 1}, "mean_difference": 0.133, "mean_absolute_difference_as_percent_of_the_mean_size": 10.6, "mean_absolute_difference_in_changes_between_members_as_percent_of_their_mean_size": 34.1}, "ωB97M-V on a cluster against r²SCAN+rVV10": {"on_each_member's_sign": {"agree": 3, "disagree": 0}, "on_each_pair's_order": {"agree": 3, "disagree": 0}, "mean_difference": 0.0933, "mean_absolute_difference_as_percent_of_the_mean_size": 5.9, "mean_absolute_difference_in_changes_between_members_as_percent_of_their_mean_size": 17.0}}}, {"quantity": "the saddle's energy from the gas, in eV", "methods_and_checks": ["Plane-wave PAW DFT on slabs in VASP 6.6.1, with no zero-point terms. A learned potential proposed the structures, r²SCAN+rVV10 converged them, and any other method is a single point on those. This sort of step missed our check against measurements. Against 4 measured apparent activation energies, of silanes with silica's OH and of water with Al–CH₃, with zero-point terms added, r²SCAN+rVV10 was off by 0.27 eV on average (31% of their mean size), and too low in 2. On the same structures the error was 0.26 eV (30%) in HSE06-D3(BJ), 0.28 eV (33%) in rev-vdW-DF2, 0.48 eV (56%) in RPBE. Of 5 differences over 0.3 eV between those cases, r²SCAN+rVV10 had the right sign in 3, and was off by 0.45 eV (55%) on average. One reference was measured in supercritical CO₂, and one is our slope through two measured rates. No barrier of a metal precursor, or on a nitride, was checked. As a rough test of energies, one molecule's ligand exchanges in r²SCAN+rVV10 released this share of a whole cycle's measured heat, which includes the film's condensation: 72% for Al₂O₃. These checks, and any counts of repeated searches, are from calculations in our DFT code, another code. On our DFT code's structures for 81 cases, VASP's barriers and energies differed from that code's by a mean 0.016 eV in r²SCAN+rVV10 (1.4% of their mean size), by 0.009 eV or less in HSE06-D3(BJ) and RPBE (under 1%), and by 0.031 eV in rev-vdW-DF2 (3%). In the 38 quickest of 64 cases that were repeated whole, r²SCAN+rVV10's values differed by a median 0.013 eV (1%). But three of those searches ended with another path or site, and had values up to fourfold, or 1.5 eV, apart. RPBE has no dispersion term, so can put a state that dispersion binds, as it does a large adsorbed molecule, far too high. The methods' agreement is therefore also counted without it. A value “on a cluster” is a hybrid's on the slab, corrected to the named method on a cluster that is cut from it, and so isn't independent of that hybrid's."], "members": [{"member": "H₂", "r²SCAN+rVV10": 1.99, "CCSD(T) on a cluster": 2.27, "HSE06-D3(BJ)": 2.01, "rev-vdW-DF2": 1.94, "RPBE": 2.25, "ωB97M-V on a cluster": 2.15}, {"member": "H₂O₂", "note": "Its own record lists a doubt.", "r²SCAN+rVV10": 0.39, "CCSD(T) on a cluster": 0.67, "HSE06-D3(BJ)": 0.6, "rev-vdW-DF2": 0.44, "RPBE": 1.32, "ωB97M-V on a cluster": 0.62}, {"member": "N₂H₄", "note": "Its own record lists a doubt.", "r²SCAN+rVV10": 0.41, "CCSD(T) on a cluster": 0.67, "HSE06-D3(BJ)": 0.57, "rev-vdW-DF2": 0.38, "RPBE": 1.17, "ωB97M-V on a cluster": 0.65}], "agreement": {"margin": 0.03, "all methods but CCSD(T) on a cluster and RPBE and ωB97M-V on a cluster": {"on_each_member's_sign": {"agree": 3, "disagree": 0}, "on_each_pair's_order": {"agree": 2, "disagree": 0, "too_close_to_tell": 1}}, "all methods": {"on_each_member's_sign": {"agree": 3, "disagree": 0}, "on_each_pair's_order": {"agree": 2, "disagree": 0, "too_close_to_tell": 1}}, "HSE06-D3(BJ) against r²SCAN+rVV10": {"on_each_member's_sign": {"agree": 3, "disagree": 0}, "on_each_pair's_order": {"agree": 2, "disagree": 0, "too_close_to_tell": 1}, "mean_difference": 0.13, "mean_absolute_difference_as_percent_of_the_mean_size": 14.0, "mean_absolute_difference_in_changes_between_members_as_percent_of_their_mean_size": 11.9}, "rev-vdW-DF2 against r²SCAN+rVV10": {"on_each_member's_sign": {"agree": 3, "disagree": 0}, "on_each_pair's_order": {"agree": 2, "disagree": 0, "too_close_to_tell": 1}, "mean_difference": -0.01, "mean_absolute_difference_as_percent_of_the_mean_size": 4.7, "mean_absolute_difference_in_changes_between_members_as_percent_of_their_mean_size": 6.3}, "CCSD(T) on a cluster against r²SCAN+rVV10": {"on_each_member's_sign": {"agree": 3, "disagree": 0}, "on_each_pair's_order": {"agree": 2, "disagree": 0, "too_close_to_tell": 1}, "mean_difference": 0.273, "mean_absolute_difference_as_percent_of_the_mean_size": 29.4, "mean_absolute_difference_in_changes_between_members_as_percent_of_their_mean_size": 1.2}, "RPBE against r²SCAN+rVV10": {"on_each_member's_sign": {"agree": 3, "disagree": 0}, "on_each_pair's_order": {"agree": 2, "disagree": 0, "too_close_to_tell": 1}, "mean_difference": 0.65, "mean_absolute_difference_as_percent_of_the_mean_size": 69.9, "mean_absolute_difference_in_changes_between_members_as_percent_of_their_mean_size": 41.9}, "ωB97M-V on a cluster against r²SCAN+rVV10": {"on_each_member's_sign": {"agree": 3, "disagree": 0}, "on_each_pair's_order": {"agree": 2, "disagree": 0, "too_close_to_tell": 1}, "mean_difference": 0.21, "mean_absolute_difference_as_percent_of_the_mean_size": 22.6, "mean_absolute_difference_in_changes_between_members_as_percent_of_their_mean_size": 5.0}}}, {"quantity": "the adsorption energy, in eV", "methods_and_checks": ["Plane-wave PAW DFT on slabs in VASP 6.6.1, with no zero-point terms. A learned potential proposed the structures, r²SCAN+rVV10 converged them, and any other method is a single point on those. This sort of step missed our check against measurements. Against 4 measured apparent activation energies, of silanes with silica's OH and of water with Al–CH₃, with zero-point terms added, r²SCAN+rVV10 was off by 0.27 eV on average (31% of their mean size), and too low in 2. On the same structures the error was 0.26 eV (30%) in HSE06-D3(BJ), 0.28 eV (33%) in rev-vdW-DF2, 0.48 eV (56%) in RPBE. Of 5 differences over 0.3 eV between those cases, r²SCAN+rVV10 had the right sign in 3, and was off by 0.45 eV (55%) on average. One reference was measured in supercritical CO₂, and one is our slope through two measured rates. No barrier of a metal precursor, or on a nitride, was checked. As a rough test of energies, one molecule's ligand exchanges in r²SCAN+rVV10 released this share of a whole cycle's measured heat, which includes the film's condensation: 72% for Al₂O₃. These checks, and any counts of repeated searches, are from calculations in our DFT code, another code. On our DFT code's structures for 81 cases, VASP's barriers and energies differed from that code's by a mean 0.016 eV in r²SCAN+rVV10 (1.4% of their mean size), by 0.009 eV or less in HSE06-D3(BJ) and RPBE (under 1%), and by 0.031 eV in rev-vdW-DF2 (3%). In the 38 quickest of 64 cases that were repeated whole, r²SCAN+rVV10's values differed by a median 0.013 eV (1%). But three of those searches ended with another path or site, and had values up to fourfold, or 1.5 eV, apart. RPBE has no dispersion term, so can put a state that dispersion binds, as it does a large adsorbed molecule, far too high. The methods' agreement is therefore also counted without it. A value “on a cluster” is a hybrid's on the slab, corrected to the named method on a cluster that is cut from it, and so isn't independent of that hybrid's."], "members": [{"member": "H₂", "r²SCAN+rVV10": -0.06, "CCSD(T) on a cluster": -0.06, "HSE06-D3(BJ)": -0.07, "rev-vdW-DF2": -0.06, "RPBE": 0.03, "ωB97M-V on a cluster": -0.06}, {"member": "H₂O₂", "note": "Its own record lists a doubt.", "r²SCAN+rVV10": -0.75, "CCSD(T) on a cluster": -0.63, "HSE06-D3(BJ)": -0.62, "rev-vdW-DF2": -0.65, "RPBE": -0.1, "ωB97M-V on a cluster": -0.64}, {"member": "N₂H₄", "note": "Its own record lists a doubt.", "r²SCAN+rVV10": -0.91, "CCSD(T) on a cluster": -0.86, "HSE06-D3(BJ)": -0.87, "rev-vdW-DF2": -0.87, "RPBE": -0.27, "ωB97M-V on a cluster": -0.86}], "agreement": {"margin": 0.03, "all methods but CCSD(T) on a cluster and RPBE and ωB97M-V on a cluster": {"on_each_member's_sign": {"agree": 3, "disagree": 0}, "on_each_pair's_order": {"agree": 3, "disagree": 0}}, "all methods": {"on_each_member's_sign": {"agree": 2, "disagree": 0, "too_close_to_tell": 1}, "on_each_pair's_order": {"agree": 3, "disagree": 0}}, "HSE06-D3(BJ) against r²SCAN+rVV10": {"on_each_member's_sign": {"agree": 3, "disagree": 0}, "on_each_pair's_order": {"agree": 3, "disagree": 0}, "mean_difference": 0.0533, "mean_absolute_difference_as_percent_of_the_mean_size": 10.5, "mean_absolute_difference_in_changes_between_members_as_percent_of_their_mean_size": 16.5}, "rev-vdW-DF2 against r²SCAN+rVV10": {"on_each_member's_sign": {"agree": 3, "disagree": 0}, "on_each_pair's_order": {"agree": 3, "disagree": 0}, "mean_difference": 0.0467, "mean_absolute_difference_as_percent_of_the_mean_size": 8.1, "mean_absolute_difference_in_changes_between_members_as_percent_of_their_mean_size": 11.8}, "CCSD(T) on a cluster against r²SCAN+rVV10": {"on_each_member's_sign": {"agree": 3, "disagree": 0}, "on_each_pair's_order": {"agree": 3, "disagree": 0}, "mean_difference": 0.0567, "mean_absolute_difference_as_percent_of_the_mean_size": 9.9, "mean_absolute_difference_in_changes_between_members_as_percent_of_their_mean_size": 14.1}, "RPBE against r²SCAN+rVV10": {"on_each_member's_sign": {"agree": 2, "disagree": 0, "too_close_to_tell": 1}, "on_each_pair's_order": {"agree": 3, "disagree": 0}, "mean_difference": 0.46, "mean_absolute_difference_as_percent_of_the_mean_size": 80.2, "mean_absolute_difference_in_changes_between_members_as_percent_of_their_mean_size": 65.9}, "ωB97M-V on a cluster against r²SCAN+rVV10": {"on_each_member's_sign": {"agree": 3, "disagree": 0}, "on_each_pair's_order": {"agree": 3, "disagree": 0}, "mean_difference": 0.0533, "mean_absolute_difference_as_percent_of_the_mean_size": 9.3, "mean_absolute_difference_in_changes_between_members_as_percent_of_their_mean_size": 12.9}}}, {"quantity": "the reaction energy, in eV", "methods_and_checks": ["Plane-wave PAW DFT on slabs in VASP 6.6.1, with no zero-point terms. A learned potential proposed the structures, r²SCAN+rVV10 converged them, and any other method is a single point on those. This sort of step missed our check against measurements. Against 4 measured apparent activation energies, of silanes with silica's OH and of water with Al–CH₃, with zero-point terms added, r²SCAN+rVV10 was off by 0.27 eV on average (31% of their mean size), and too low in 2. On the same structures the error was 0.26 eV (30%) in HSE06-D3(BJ), 0.28 eV (33%) in rev-vdW-DF2, 0.48 eV (56%) in RPBE. Of 5 differences over 0.3 eV between those cases, r²SCAN+rVV10 had the right sign in 3, and was off by 0.45 eV (55%) on average. One reference was measured in supercritical CO₂, and one is our slope through two measured rates. No barrier of a metal precursor, or on a nitride, was checked. As a rough test of energies, one molecule's ligand exchanges in r²SCAN+rVV10 released this share of a whole cycle's measured heat, which includes the film's condensation: 72% for Al₂O₃. These checks, and any counts of repeated searches, are from calculations in our DFT code, another code. On our DFT code's structures for 81 cases, VASP's barriers and energies differed from that code's by a mean 0.016 eV in r²SCAN+rVV10 (1.4% of their mean size), by 0.009 eV or less in HSE06-D3(BJ) and RPBE (under 1%), and by 0.031 eV in rev-vdW-DF2 (3%). In the 38 quickest of 64 cases that were repeated whole, r²SCAN+rVV10's values differed by a median 0.013 eV (1%). But three of those searches ended with another path or site, and had values up to fourfold, or 1.5 eV, apart. RPBE has no dispersion term, so can put a state that dispersion binds, as it does a large adsorbed molecule, far too high. The methods' agreement is therefore also counted without it. A value “on a cluster” is a hybrid's on the slab, corrected to the named method on a cluster that is cut from it, and so isn't independent of that hybrid's."], "members": [{"member": "H₂", "r²SCAN+rVV10": 1.32, "CCSD(T) on a cluster": 1.32, "HSE06-D3(BJ)": 1.2, "rev-vdW-DF2": 1.25, "RPBE": 0.76, "ωB97M-V on a cluster": 1.29}, {"member": "H₂O₂", "note": "Its own record lists a doubt.", "r²SCAN+rVV10": 0.1, "HSE06-D3(BJ)": 0.16, "rev-vdW-DF2": 0.1, "RPBE": -0.06}, {"member": "N₂H₄", "note": "Its own record lists a doubt. In RPBE another of its products lies lower.", "r²SCAN+rVV10": 0.38, "HSE06-D3(BJ)": 0.36, "rev-vdW-DF2": 0.35, "RPBE": 0.31}], "agreement": {"margin": 0.03, "all methods but CCSD(T) on a cluster and RPBE and ωB97M-V on a cluster": {"on_each_member's_sign": {"agree": 3, "disagree": 0}, "on_each_pair's_order": {"agree": 3, "disagree": 0}}, "all methods": {"on_each_member's_sign": {"agree": 2, "disagree": 1}, "on_each_pair's_order": {"agree": 3, "disagree": 0}}, "HSE06-D3(BJ) against r²SCAN+rVV10": {"on_each_member's_sign": {"agree": 3, "disagree": 0}, "on_each_pair's_order": {"agree": 3, "disagree": 0}, "mean_difference": -0.0267, "mean_absolute_difference_as_percent_of_the_mean_size": 11.1, "mean_absolute_difference_in_changes_between_members_as_percent_of_their_mean_size": 14.8}, "rev-vdW-DF2 against r²SCAN+rVV10": {"on_each_member's_sign": {"agree": 3, "disagree": 0}, "on_each_pair's_order": {"agree": 3, "disagree": 0}, "mean_difference": -0.0333, "mean_absolute_difference_as_percent_of_the_mean_size": 5.6, "mean_absolute_difference_in_changes_between_members_as_percent_of_their_mean_size": 5.7}, "RPBE against r²SCAN+rVV10": {"on_each_member's_sign": {"agree": 2, "disagree": 1}, "on_each_pair's_order": {"agree": 3, "disagree": 0}, "mean_difference": -0.263, "mean_absolute_difference_as_percent_of_the_mean_size": 43.9, "mean_absolute_difference_in_changes_between_members_as_percent_of_their_mean_size": 40.2}}}]}